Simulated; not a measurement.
{"formula": "TlH2PO3", "space_group": "Pna2_1", "property": "Bader charges", "method": {"name": "r²SCAN, with Bader's analysis of the density", "program": "our DFT code", "known_error": "In our tests on over 100 crystals, our DFT code's and VASP's mean charges of an element differed by 0.01 e in the median, and by about 0.3 e at most, in perchlorates, where our DFT code's match a calculation with all the electrons."}, "notes": ["Sites are numbered by element in the order of the structure's list, and are given only where an element's atoms differ by 0.05 e or more.", "A Bader charge is not an oxidation state: in a salt it's usually smaller, and in an alloy it also counts how the atoms share the space.", "Our own script averages the atoms' charges, and gives any maximum of the density on a bond between two like atoms of a non-metal or metalloid to those atoms.", "The values leave out spin–orbit coupling.", "The remaining notes are on the crystal's structure and ground state.", "The gap in r²SCAN is typically 20 to 30% too narrow, by our tests.", "With spin–orbit coupling a gap in r²SCAN is usually too narrow, so it needn't be nearer the real one than the gap without."], "values": {"mean_charges_e": {"Tl": 0.82, "H": 0.03, "P": 3.65, "O": -1.51}, "charges_of_unlike_sites_e": {"H1": -0.59, "H2": 0.66, "O1": -1.53, "O2": -1.48, "O3": -1.53}, "mean_basin_volumes_Å3": {"Tl": 32.3, "H": 6.1, "P": 3.9, "O": 17.5}}, "structure": {"cell": {"a": 6.655, "b": 6.842, "c": 8.879}, "sites": [["Tl", "4a", 0.0079, 0.0556, 0], ["H", "4a", 0.0543, 0.3917, 0.3688], ["H", "4a", 0.2186, 0.6969, 0.2185], ["P", "4a", 0.0333, 0.5091, 0.747], ["O", "4a", 0.1334, 0.6535, 0.6438], ["O", "4a", 0.1491, 0.5885, 0.1606], ["O", "4a", 0.1671, 0.3507, 0.8133]], "relaxed_in": "r²SCAN", "starting_structure": "a calculated one from the Materials Cloud three-dimensional crystals database, as copied in the data set Massive Atomic Diversity"}, "ground_state": {"method": "r²SCAN", "program": "our DFT code", "energy_above_hull_meV_per_atom": 9, "magnetic_order": "none"}, "run_times": {"this_property": ["Our DFT code, r²SCAN single point with Bader charges (28 atoms, 96 k-points): 14 s on 16 vCPUs (AMD EPYC)."]}}